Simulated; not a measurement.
{"property": "binding energies and charge levels of a defect pair", "host": "zinc-blende GaAs", "formula": "GaAs", "space_group": "F-43m", "defect": "B on a site of Ga next to Cu on a site of Ga", "symbol": "B_Ga–Cu_Ga", "method": "The defects' values and the gaps are calculated by DFT, and not measured. The main ones are the hybrid HSE06's, with r²SCAN's beside them where those were obtained. The program is the DFT code (and for some runs version 0.2.0), a plane-wave PAW code, at 420 eV, with one mean-value k-point in each supercell. In every functional the cell is held at r²SCAN's lattice, and the host's sites and the distances between them are r²SCAN's. At each charge r²SCAN relaxed many starts in the small cell (sites, bonds made or broken, spins and random moves), and the best of those in the main cell. HSE06 then relaxed the best few at the charges that might be stable, with further starts where a carrier might settle on one atom. In the main cell the lowest states' energies add r²SCAN's change from that k-point to a 2×2×2 mesh. Charged cells have Kumagai and Oba's correction (Phys. Rev. B 89, 195205), by our own code, with the static permittivity. Band edges are the perfect crystal's in the same functional, a hybrid's from a coarse mesh plus r²SCAN's change to a fine one, and they aren't shifted to the measured gap. As a check of the size, r²SCAN's lowest structures were relaxed again in the large cell. There is no spin–orbit coupling, dispersion term or vibrational energy. Each run's spin is collinear and fixed. Open shells with no net spin were tried only on dangling bonds in a covalent crystal, or where some moments had turned over by themselves. Holes on separate anions were mostly tried only with parallel spins, so their net spin is undecided.", "known_error": "Against 60 measured levels of pairs, most of them in Si and none a deep one in an oxide, this method's HSE06 missed by 0.09 eV on average and by at most 0.42, so close levels or spins may be in the wrong order, and 14 of the 60 came out metastable or at or beyond a band's edge. Against 18 measured binding energies HSE06 missed by 0.21 eV on average and by at most 0.74, nearly always binding too strongly. Other functionals' values weren't checked against measurements. Levels in wide-gap oxides and nitrides are probably less sure, since they move with the share of exact exchange. The large cell moved about 95% of r²SCAN's levels and bindings by 0.09 eV or less, though it tends to move a layered host's further. Searching 61 defects again, with three times the random moves, found a lower state in HSE06 for 5 of them, by 0.2 to 0.5 eV, and at 7 of 183 stable charges.", "definitions": "The two parts are nearest neighbours of their kinds of site, and an interstitial lies beside its partner or on an atom beside it. A binding energy is the separate parts' energy less the pair's, so it's positive where they attract. At a fixed charge the parts share it in the cheapest way that their counted states allow, which may leave a hole (h⁺) or an electron (e⁻) to the crystal. At a given Fermi level each has its own stable charge, and electrons come and go at that level. A neutral defect is the lowest of its neutral state and its charged ones with their carriers given to the crystal, at the band's edge or self-trapped. Each charge has the lowest sites, shape and spin that were found for it, so a level may join states on unlike sites. Levels are thermodynamic. Stable charges, structures and unlabelled values are HSE06's. A level at or just beyond an edge is of a localised state, and may lie inside the real gap, above all where HSE06's is too narrow. Another functional's values are for the same charges, from its own valence band, and may lie outside its own gap. They're left out where no such state was obtained in it, or its lowest isn't counted. A state isn't counted if a carrier has over 30% of its weight spread on the far half of the atoms, so shallow, hydrogen-like levels are missing, and such a donor or acceptor shows as charged across the gap. Nor is one in which the host breaks down at an extreme charge, by joining its anions with more holes than the parts bring or by further atoms leaving their sites, though most that have a milder charge's shape do count, as do most pairs with v_O at +2. Such states weren't searched in full. A state's energy is its cell's less the perfect cell's, with its electrons exchanged at the valence band's top and no reservoir for its atoms. Its nearest atoms are in Å from its middle. An atom's moment is the spin in its share of the cell, which can be a neighbour's dangling bond's. A small v is a vacancy.", "notes_with_values_in_HSE06_unless_they_name_another_method": ["Some of these results are doubtful; see the notes after them."], "band_gap_eV": {"HSE06": 1.35, "r2SCAN": 0.96}, "binding_energies": {"at_fixed_charge": [{"reaction": "B_Ga(0) + Cu_Ga(0) → B_Ga–Cu_Ga(0)", "binding_eV": {"HSE06": 0.08, "r2SCAN": 0.05, "r2SCAN_in_the_large_cell": 0.05}}, {"reaction": "B_Ga(0) + Cu_Ga(-1) → B_Ga–Cu_Ga(-1)", "binding_eV": {"HSE06": 0.12, "r2SCAN": 0.09, "r2SCAN_in_the_large_cell": 0.09}}, {"reaction": "B_Ga(0) + Cu_Ga(-2) → B_Ga–Cu_Ga(-2)", "binding_eV": {"HSE06": 0.04, "r2SCAN": 0.04, "r2SCAN_in_the_large_cell": 0.03}}], "by_fermi_level_in_HSE06": [{"fermi_level": "the valence band's top", "reaction": "B_Ga(0) + Cu_Ga(0) → B_Ga–Cu_Ga(0)", "binding_eV": {"HSE06": 0.08}}, {"fermi_level": "mid-gap", "reaction": "B_Ga(0) + Cu_Ga(-2) → B_Ga–Cu_Ga(-2)", "binding_eV": {"HSE06": 0.04}}, {"fermi_level": "the conduction band's bottom", "reaction": "B_Ga(0) + Cu_Ga(-2) → B_Ga–Cu_Ga(-2)", "binding_eV": {"HSE06": 0.04}}], "between_neutral_defects_in_HSE06": {"binding_eV": {"HSE06": 0.08}, "with_their_carriers_in_the_crystal": []}, "further_apart_in_r2SCAN": {"charge": -2, "about": "Some pairings beyond nearest neighbours, on the nearest pair's kinds of site, each relaxed once at its spin, with no search. A negative energy means that it's bound more strongly.", "pairings": [{"sites_apart_Å": 5.67, "energy_above_the_nearest_pair_eV": {"r2SCAN": 0.03}}]}}, "stable_charges_in_HSE06": [0, -1, -2], "charge_transition_levels": [{"transition": "(0/-1)", "above_valence_band_eV": {"HSE06": 0.13, "r2SCAN": 0.12, "r2SCAN_in_the_large_cell": 0.1}, "below_conduction_band_in_HSE06_eV": 1.22}, {"transition": "(-1/-2)", "above_valence_band_eV": {"HSE06": 0.57, "r2SCAN": 0.48, "r2SCAN_in_the_large_cell": 0.48}, "below_conduction_band_in_HSE06_eV": 0.78}], "parts_alone": {"B_Ga": {"stable_charges_in_HSE06": [0], "charge_transition_levels": []}, "Cu_Ga": {"stable_charges_in_HSE06": [0, -1, -2], "charge_transition_levels": [{"transition": "(0/-1)", "above_valence_band_eV": {"HSE06": 0.18, "r2SCAN": 0.16, "r2SCAN_in_the_large_cell": 0.14}, "below_conduction_band_in_HSE06_eV": 1.17}, {"transition": "(-1/-2)", "above_valence_band_eV": {"HSE06": 0.49, "r2SCAN": 0.42, "r2SCAN_in_the_large_cell": 0.42}, "below_conduction_band_in_HSE06_eV": 0.86}]}}, "states": [{"method": "HSE06, with r²SCAN's change to the finer mesh in its energy", "charge": 0, "stable_for_fermi_levels_eV": [0.0, 0.13], "net_spin_μB": 0, "structure": "One B lies on a 4-fold site of Ga, with 4 As at 2.12 to 2.17 Å. One Cu lies on a 4-fold site of Ga, with 4 As at 2.38 to 2.41 Å. Those two atoms are 3.94 Å apart.", "energy_eV": {"HSE06": 790.653}, "of_which_Kumagai_Oba_correction_eV": 0, "nearest_atoms": ["B 1.40 0.02 -1.39", "Cu -1.40 -0.02 1.39", "As 0.16 -1.10 -0.10", "As 2.64 -1.22 -2.63", "As 2.64 1.28 -0.13", "As 0.13 1.28 -2.61", "As -2.84 1.35 0.08", "As -2.80 -1.27 2.86", "As -0.04 1.32 2.86"], "next_state_found": {"method": "HSE06, with r²SCAN's change to the finer mesh in its energy", "higher_by_eV": {"HSE06": 0.02}, "net_spin_μB": 2, "structure": "One B lies on a 4-fold site of Ga, with 4 As at 2.14 to 2.16 Å. One Cu lies on a 4-fold site of Ga, with 4 As at 2.37 to 2.44 Å. Those two atoms are 3.92 Å apart. Its largest moments, in μB, are 0.27 on Cu, 0.21 on As, 0.19 on As and 0.15 on As."}}, {"method": "HSE06, with r²SCAN's change to the finer mesh in its energy", "charge": -1, "stable_for_fermi_levels_eV": [0.13, 0.57], "net_spin_μB": 1, "structure": "One B lies on a 4-fold site of Ga, with 4 As at 2.12 to 2.17 Å. One Cu lies on a 4-fold site of Ga, with 4 As at 2.39 to 2.40 Å. Those two atoms are 3.93 Å apart. Its largest moments, in μB, are 0.25 on Cu, 0.18 on As and 0.10 on As.", "energy_eV": {"HSE06": 790.786}, "of_which_Kumagai_Oba_correction_eV": 0.123, "nearest_atoms": ["B -1.38 0.02 1.40", "Cu 1.38 -0.02 -1.40", "As -0.10 -1.12 0.14", "As -2.63 -1.21 2.64", "As -0.13 1.28 2.63", "As -2.61 1.28 0.13", "As 0.08 1.37 -2.84", "As 2.85 -1.28 -2.81", "As 2.85 1.34 -0.07"]}, {"method": "HSE06, with r²SCAN's change to the finer mesh in its energy", "charge": -2, "stable_for_fermi_levels_eV": [0.57, 1.35], "net_spin_μB": 0, "structure": "One B lies on a 4-fold site of Ga, with 4 As at 2.13 to 2.17 Å. One Cu lies on a 4-fold site of Ga, with 4 As at 2.37 to 2.39 Å. Those two atoms are 3.89 Å apart.", "energy_eV": {"HSE06": 791.356}, "of_which_Kumagai_Oba_correction_eV": 0.407, "nearest_atoms": ["B -1.38 0.00 1.38", "Cu 1.38 0.00 -1.38", "As -0.11 -1.14 0.10", "As -2.64 -1.22 2.63", "As -0.12 1.28 2.60", "As -2.60 1.28 0.12", "As 2.83 1.39 -0.11", "As 0.10 1.39 -2.83", "As 2.78 -1.31 -2.79"]}], "search": {"charges_tried": [-4, -3, -2, -1, 0, 1, 2, 3, 4], "r2SCAN_relaxations_in_the_small_cell": 330, "r2SCAN_relaxations_in_the_main_cell": 10, "HSE06_relaxations": 5}, "host_crystal": {"lattice": "relaxed in r²SCAN", "primitive_cell_Å": ["2.8335 -2.8335 0.0000", "-2.8335 0.0000 -2.8333", "2.8335 2.8335 0.0000"], "atoms_Å": ["Ga 0.0000 0.0000 0.0000", "As 1.4167 -1.4167 -1.4167"], "static_permittivity_in_r2SCAN_xx_yy_zz": [13.6, 13.6, 13.6], "supercells": {"small": {"atoms": 64, "nearest_image_Å": 11.3}, "main": {"atoms": 216, "nearest_image_Å": 17.0, "matrix": [[3, 6, 3], [3, 0, 3], [3, 0, -3]], "k_point": [0.23, -0.23, -0.25]}, "large": {"atoms": 440, "nearest_image_Å": 23.7}}}, "notes_on_the_results": {"notes_with_values_in_HSE06_unless_they_name_another_method": ["B_Ga–Cu_Ga(0) has another spin within 0.1 eV, so its spin is undecided."]}, "run_times": ["search of many r²SCAN relaxations, four at a time, in the small cell, 12 runs (64 atoms): 817 to 2,330 s each on 16 vCPUs (AMD EPYC).", "r²SCAN relaxation, in the main cell: 72 s on 32 vCPUs (AMD EPYC).", "r²SCAN relaxation, in the main cell, 11 runs: 7 to 13 s each on one H100.", "HSE06 band edges, in the primitive cell (2 atoms): 15 s on 32 vCPUs (AMD EPYC).", "r²SCAN band edges, in the primitive cell, 2 runs (2 atoms): 6 to 25 s each on 32 vCPUs (AMD EPYC).", "HSE06 relaxation, in the main cell, 6 runs: 16 to 52 s each on one H100.", "r²SCAN single point, in the main cell on 2×2×2 k-points: 273 s on 32 vCPUs (AMD EPYC).", "r²SCAN single point, in the main cell on 2×2×2 k-points: 443 s on 16 vCPUs (AMD EPYC).", "r²SCAN single point, in the main cell on 2×2×2 k-points, 10 runs: 11 to 21 s each on one H100.", "r²SCAN single point, in the main cell, 5 runs: 5 to 9 s each on one H100.", "r²SCAN relaxation, in the large cell, 5 runs: 14 to 43 s each on one H100."]}